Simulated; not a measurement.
{"series": "Ta adatoms on Cu(110), under strain", "what_changes": "the biaxial strain", "about": "These values are gathered from the members' own records, and the series may have further members that aren't given here. A pair of members is compared in the methods that have both. The methods disagree on it if two put it in opposite orders, each by more than any stated margin, and it's otherwise too close to tell if one is within that margin. Signs are counted likewise. A percentage is null where the mean size is within the margin. Agreement between methods doesn't show that they're right.", "quantities": [{"quantity": "barrier for hopping, in any other direction, in eV", "methods_and_checks": [{"for": ["3% of biaxial compression", "1.5% of biaxial tension", "3% of biaxial tension"], "about": "Plane-wave PAW in the DFT code. Sites and paths were searched on a learned potential that was corrected to each member's first method, and were converged in every semilocal one, while any hybrid's values are single points. A barrier for hopping is the highest saddle on the lowest route that was found from the adatom's lowest site to a copy of it, less that site's energy. On flat faces, mostly of metals, r²SCAN+rVV10's barriers have a median error of 26% against 87 measurements, which misses our mark of 20%. No strained, capped, alloyed or partly covered metal was among them."}, {"for": ["no strain"], "about": "Plane-wave PAW in the DFT code. Sites and paths were searched on a learned potential that was corrected to each member's first method, and were converged in every semilocal one, while any hybrid's values are single points. A barrier for hopping is the highest saddle on the lowest route that was found from the adatom's lowest site to a copy of it, less that site's energy. On flat faces, mostly of metals, r²SCAN+rVV10's barriers have a median error of 26% against 87 measurements, which misses our mark of 20%."}], "members": [{"member": "3% of biaxial compression", "note": "Its own record lists a doubt, and the adatom is only metastable on the surface. A rearranged structure has an adsorption energy of -5.97 eV in r²SCAN+rVV10.", "r²SCAN+rVV10": 2.561, "PBEsol": 2.831, "RPBE": 2.492}, {"member": "no strain", "note": "Its own record lists a doubt, and the adatom is only metastable on the surface. A rearranged structure has an adsorption energy of -6.15 eV in r²SCAN+rVV10.", "r²SCAN+rVV10": 2.238, "PBEsol": 2.414, "RPBE": 2.02}, {"member": "1.5% of biaxial tension", "note": "Its own record lists a doubt, and the adatom is only metastable on the surface. A rearranged structure has an adsorption energy of -6.26 eV in r²SCAN+rVV10.", "r²SCAN+rVV10": 2.179, "PBEsol": 2.195, "RPBE": 1.88}, {"member": "3% of biaxial tension", "note": "Its own record lists a doubt, and the adatom is only metastable on the surface. A rearranged structure has an adsorption energy of -6.36 eV in r²SCAN+rVV10.", "r²SCAN+rVV10": 1.988, "PBEsol": 1.958, "RPBE": 1.693}], "agreement": {"margin": 0.02, "all methods": {"on_each_member's_sign": {"agree": 4, "disagree": 0}, "on_each_pair's_order": {"agree": 6, "disagree": 0}}, "PBEsol against r²SCAN+rVV10": {"on_each_member's_sign": {"agree": 4, "disagree": 0}, "on_each_pair's_order": {"agree": 6, "disagree": 0}, "mean_difference": 0.108, "mean_absolute_difference_as_percent_of_the_mean_size": 5.5, "mean_absolute_difference_in_changes_between_members_as_percent_of_their_mean_size": 59.6}, "RPBE against r²SCAN+rVV10": {"on_each_member's_sign": {"agree": 4, "disagree": 0}, "on_each_pair's_order": {"agree": 6, "disagree": 0}, "mean_difference": -0.22, "mean_absolute_difference_as_percent_of_the_mean_size": 9.8, "mean_absolute_difference_in_changes_between_members_as_percent_of_their_mean_size": 43.1}}}, {"quantity": "barrier for exchange with a surface atom, in eV", "methods_and_checks": [{"for": ["3% of biaxial compression", "1.5% of biaxial tension", "3% of biaxial tension"], "about": "Plane-wave PAW in the DFT code. Sites and paths were searched on a learned potential that was corrected to each member's first method, and were converged in every semilocal one, while any hybrid's values are single points. In an exchange the adatom takes a surface atom's place, and that atom becomes the adatom. On flat faces, mostly of metals, r²SCAN+rVV10's barriers have a median error of 26% against 87 measurements, which misses our mark of 20%. No strained, capped, alloyed or partly covered metal was among them."}, {"for": ["no strain"], "about": "Plane-wave PAW in the DFT code. Sites and paths were searched on a learned potential that was corrected to each member's first method, and were converged in every semilocal one, while any hybrid's values are single points. In an exchange the adatom takes a surface atom's place, and that atom becomes the adatom. On flat faces, mostly of metals, r²SCAN+rVV10's barriers have a median error of 26% against 87 measurements, which misses our mark of 20%."}], "members": [{"member": "3% of biaxial compression", "note": "Its own record lists a doubt, and the adatom is only metastable on the surface. A rearranged structure has an adsorption energy of -5.97 eV in r²SCAN+rVV10.", "r²SCAN+rVV10": 0.174, "PBEsol": 0.175, "RPBE": 0.215}, {"member": "no strain", "note": "Its own record lists a doubt, and the adatom is only metastable on the surface. A rearranged structure has an adsorption energy of -6.15 eV in r²SCAN+rVV10.", "r²SCAN+rVV10": 0.123, "PBEsol": 0.066, "RPBE": 0.047}, {"member": "1.5% of biaxial tension", "note": "Its own record lists a doubt, and the adatom is only metastable on the surface. A rearranged structure has an adsorption energy of -6.26 eV in r²SCAN+rVV10.", "r²SCAN+rVV10": 0.148, "PBEsol": 0.069, "RPBE": 0.067}, {"member": "3% of biaxial tension", "note": "Its own record lists a doubt, and the adatom is only metastable on the surface. A rearranged structure has an adsorption energy of -6.36 eV in r²SCAN+rVV10.", "r²SCAN+rVV10": 0.141, "PBEsol": 0.074, "RPBE": 0.074}], "agreement": {"margin": 0.02, "all methods": {"on_each_member's_sign": {"agree": 4, "disagree": 0}, "on_each_pair's_order": {"agree": 3, "disagree": 0, "too_close_to_tell": 3}}, "PBEsol against r²SCAN+rVV10": {"on_each_member's_sign": {"agree": 4, "disagree": 0}, "on_each_pair's_order": {"agree": 3, "disagree": 0, "too_close_to_tell": 3}, "mean_difference": -0.0505, "mean_absolute_difference_as_percent_of_the_mean_size": 34.8, "mean_absolute_difference_in_changes_between_members_as_percent_of_their_mean_size": 156.2}, "RPBE against r²SCAN+rVV10": {"on_each_member's_sign": {"agree": 4, "disagree": 0}, "on_each_pair's_order": {"agree": 3, "disagree": 0, "too_close_to_tell": 3}, "mean_difference": -0.0457, "mean_absolute_difference_as_percent_of_the_mean_size": 45.2, "mean_absolute_difference_in_changes_between_members_as_percent_of_their_mean_size": 234.4}}}, {"quantity": "adsorption energy, in eV", "methods_and_checks": ["Plane-wave PAW in the DFT code. Sites and paths were searched on a learned potential that was corrected to each member's first method, and were converged in every semilocal one, while any hybrid's values are single points. An adsorption energy is from the clean slab and the free atom, and is negative where the atom binds. Against 26 measured adsorption energies of metal atoms, nearly all on metals, r²SCAN+rVV10's median error is 26% (0.53 eV; always guessing the measured median gives 15%), and it binds too strongly in 21. That misses our mark of 10%."], "members": [{"member": "3% of biaxial compression", "note": "Its own record lists a doubt, and the adatom is only metastable on the surface. A rearranged structure has an adsorption energy of -5.97 eV in r²SCAN+rVV10.", "r²SCAN+rVV10": -5.647, "PBEsol": -6.354, "RPBE": -4.955}, {"member": "1.5% of biaxial compression", "note": "Its own record lists a doubt, and the adatom is only metastable on the surface. A rearranged structure has an adsorption energy of -6.03 eV in r²SCAN+rVV10.", "r²SCAN+rVV10": -5.379, "PBEsol": -6.126, "RPBE": -4.678}, {"member": "no strain", "note": "Its own record lists a doubt, and the adatom is only metastable on the surface. A rearranged structure has an adsorption energy of -6.15 eV in r²SCAN+rVV10.", "r²SCAN+rVV10": -5.263, "PBEsol": -5.929, "RPBE": -4.44}, {"member": "1.5% of biaxial tension", "note": "Its own record lists a doubt, and the adatom is only metastable on the surface. A rearranged structure has an adsorption energy of -6.26 eV in r²SCAN+rVV10.", "r²SCAN+rVV10": -5.307, "PBEsol": -5.94, "RPBE": -4.465}, {"member": "3% of biaxial tension", "note": "Its own record lists a doubt, and the adatom is only metastable on the surface. A rearranged structure has an adsorption energy of -6.36 eV in r²SCAN+rVV10.", "r²SCAN+rVV10": -5.351, "PBEsol": -5.991, "RPBE": -4.535}], "agreement": {"margin": 0.02, "all methods": {"on_each_member's_sign": {"agree": 5, "disagree": 0}, "on_each_pair's_order": {"agree": 9, "disagree": 0, "too_close_to_tell": 1}}, "PBEsol against r²SCAN+rVV10": {"on_each_member's_sign": {"agree": 5, "disagree": 0}, "on_each_pair's_order": {"agree": 9, "disagree": 0, "too_close_to_tell": 1}, "mean_difference": -0.679, "mean_absolute_difference_as_percent_of_the_mean_size": 12.6, "mean_absolute_difference_in_changes_between_members_as_percent_of_their_mean_size": 35.1}, "RPBE against r²SCAN+rVV10": {"on_each_member's_sign": {"agree": 5, "disagree": 0}, "on_each_pair's_order": {"agree": 10, "disagree": 0}, "mean_difference": 0.775, "mean_absolute_difference_as_percent_of_the_mean_size": 14.4, "mean_absolute_difference_in_changes_between_members_as_percent_of_their_mean_size": 50.2}}}]}